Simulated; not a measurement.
{"formula": "Na4(SeO4)2·3H2O", "space_group": "Fdd2", "property": "elastic stiffness", "method": {"name": "r²SCAN, from the stresses under strains of about 1% with the atoms relaxed, at 0 K", "program": "dft", "known_error": "In our tests of r²SCAN on semiconductors and insulators without moments, the bulk modulus was typically 6% from the measured one (167 crystals), and the shear modulus 4%, mostly too high (57)."}, "notes": ["The constants are the independent ones, in Voigt's notation, with x along a and y in the plane of a and b.", "The first three moduli are a polycrystal's, as Hill's means of Reuss's and Voigt's bounds, and they give the sound speeds and the Debye temperature. The hydrostatic bulk modulus is a single crystal's, in the limit of zero pressure. The minimum conductivity is Cahill's estimate of what vibrations alone would carry in the same solid fully disordered, at high temperature, and isn't the crystal's.", "An elastically stable crystal can still have unstable vibrations.", "The remaining notes are on the crystal's structure and ground state.", "The gap in r²SCAN is typically 20 to 30% too narrow, by our tests."], "values": {"bulk_modulus_GPa": 34.1, "shear_modulus_GPa": 18.7, "young_modulus_GPa": 47.4, "poisson_ratio": 0.27, "elastically_stable": true, "elastic_constants_GPa": {"C11": 70.5, "C12": 24.7, "C13": 27.2, "C22": 47.1, "C23": 21.3, "C33": 49.5, "C44": 25.5, "C55": 18.6, "C66": 20.5}, "density_g_per_cm3": 2.81, "hydrostatic_bulk_modulus_GPa": 33.3, "bulk_modulus_bounds_GPa": [33.3, 34.8], "shear_modulus_bounds_GPa": [18.2, 19.2], "universal_anisotropy_index": 0.31, "bulk_over_shear_modulus": 1.82, "young_moduli_along_x_y_z_GPa": [51.1, 34.9, 35.4], "linear_compressibilities_along_x_y_z_per_TPa": [5.0, 13.3, 11.7], "longitudinal_sound_speed_km_per_s": 4.58, "transverse_sound_speed_km_per_s": 2.58, "mean_sound_speed_km_per_s": 2.87, "debye_temperature_K": 383, "minimum_lattice_thermal_conductivity_W_per_m_K": 1.1}, "structure": {"cell": {"a": 8.61, "b": 35.125, "c": 6.745}, "sites": [["Na", "16b", 0.043, 0.2465, 0], ["Na", "16b", 0.0936, 0.3451, 0.8045], ["H", "16b", 0.0242, 0.0213, 0.4328], ["H", "16b", 0.0607, 0.1648, 0.7311], ["H", "16b", 0.0717, 0.1352, 0.8985], ["Se", "16b", 0.0109, 0.0619, 0.0634], ["O", "8a", 0, 0, 0.5228], ["O", "16b", 0.061, 0.3948, 0.5605], ["O", "16b", 0.1044, 0.0537, 0.2734], ["O", "16b", 0.1156, 0.2181, 0.2917], ["O", "16b", 0.1172, 0.3972, 0.0436], ["O", "16b", 0.1127, 0.3067, 0.1309]], "relaxed_in": "r²SCAN", "starting_structure": "a measured one from the Crystallography Open Database"}, "ground_state": {"method": "r²SCAN", "program": "dft", "energy_above_hull_meV_per_atom": 0, "magnetic_order": "none"}, "run_times": {"this_property": ["r²SCAN relaxation in a fixed cell for the elastic constants, 7 runs (46 atoms, 40 k-points): from 18 s (1 step) to 62 s (7 steps) on 16 vCPUs (AMD EPYC), summing to 5.0 min."]}}